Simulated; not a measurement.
{"formula": "C13H10N2O3", "space_group": "P-1", "property": "band gap", "method": {"name": "HSE06, without phonons or spin–orbit coupling, but for the values that name the coupling", "program": "dft", "known_error": ""}, "notes": ["Coordinates of k are in the reciprocal axes of the conventional cell."], "values": {"band_gap_eV": 2.66, "gap_type": "direct", "valence_top_at": "zone-boundary point k = (−0.5, 0.5, 0.5)", "conduction_bottom_at": "zone-boundary point k = (−0.5, 0.5, 0.5)", "least_direct_gap_eV": 2.66, "band_gap_with_spin_orbit_eV": 2.66}, "structure": {"cell": {"a": 5.132, "b": 9.298, "c": 11.124, "alpha": 92.47, "beta": 92.69, "gamma": 94.84}, "sites": [["C", "2i", 0.0077, 0.2569, 0.0685], ["C", "2i", 0.0259, 0.0992, 0.6869], ["C", "2i", 0.0231, 0.2127, 0.9492], ["C", "2i", 0.1959, 0.6507, 0.9268], ["C", "2i", 0.1895, 0.1171, 0.8981], ["C", "2i", 0.1977, 0.0649, 0.7819], ["C", "2i", 0.2268, 0.4475, 0.6222], ["C", "2i", 0.2907, 0.6431, 0.043], ["C", "2i", 0.3754, 0.4568, 0.3135], ["C", "2i", 0.3985, 0.962, 0.7546], ["C", "2i", 0.4531, 0.4134, 0.6777], ["C", "2i", 0.4341, 0.2016, 0.3949], ["C", "2i", 0.4916, 0.6468, 0.6348], ["H", "2i", 0.0444, 0.387, 0.5942], ["H", "2i", 0.1325, 0.2218, 0.1404], ["H", "2i", 0.1778, 0.4428, 0.2752], ["H", "2i", 0.2675, 0.5974, 0.8483], ["H", "2i", 0.2441, 0.9216, 0.5795], ["H", "2i", 0.2408, 0.1686, 0.353], ["H", "2i", 0.3306, 0.0784, 0.9623], ["H", "2i", 0.4439, 0.5864, 0.0841], ["H", "2i", 0.422, 0.195, 0.4923], ["H", "2i", 0.4961, 0.3085, 0.7071], ["O", "2i", 0.1616, 0.7245, 0.1196], ["O", "2i", 0.247, 0.5896, 0.5954], ["O", "2i", 0.433, 0.0632, 0.1686], ["N", "2i", 0.103, 0.8795, 0.398], ["N", "2i", 0.3819, 0.8994, 0.6428]], "relaxed_in": "r²SCAN+rVV10", "starting_structure": "a measured one from the Crystallography Open Database"}, "ground_state": {"method": "r²SCAN+rVV10", "program": "dft", "energy_above_hull_meV_per_atom": 308, "band_gap_eV": 1.93, "magnetic_order": "none"}, "notes_on_the_results": {"notes": ["The valence bands are as high at the zone-boundary point k = (0.5, −0.5, 0), to within 0.01 eV.", "Spin–orbit coupling doesn't change the gap in r²SCAN on this structure, and so is taken not to change HSE06's.", "The remaining notes are on the crystal's structure and ground state.", "Its volume ends 8% smaller than in the measured structure from which it began. The calculation leaves out thermal and zero-point expansion."]}, "run_times": {"this_property": ["HSE06 single point with band energies (56 atoms, 20 k-points, bands at 6 k-points): 38 s on 32 vCPUs (Intel Xeon).", "r²SCAN single point, 2 runs (56 atoms): 8 s (20 k-points) and 16 s (80 k-points) on 16 vCPUs (AMD EPYC).", "r²SCAN single point with band energies, 2 runs (56 atoms, 20 k-points): 9 s (bands at 29 k-points) and 17 s (bands at 81 k-points) on 16 vCPUs (AMD EPYC).", "r²SCAN+SOC single point with band energies (56 atoms, 20 k-points, with a search for the band edges over many further k-points): 24 s on 16 vCPUs (AMD EPYC).", "Together these used 40 vCPU-minutes.", "Of these, the runs added for a study of the band edges with spin–orbit coupling (methods run: r²SCAN, r²SCAN+SOC) used 20 vCPU-minutes.", "A calculation may also rest on runs that weren't added for it."]}}